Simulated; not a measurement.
{"formula": "Ba2Ag2Zn3", "space_group": "C2/m", "property": "relaxed structure and formation energy", "method": {"name": "r²SCAN", "program": "dft", "known_error": "On alloys and other crystals with few anions or none in our tests, it missed measured formation enthalpies by 0.05 eV per atom and volumes by 1.5% on average. Its competing phases and elements may have used any of our builds. Put on one zero, their energies agreed within 0.13 meV per atom in nine of ten, but about one magnetic run in fifty ended in another state."}, "notes": ["A learned potential took the relaxation's first steps, and DFT finished it. No distortion of lower symmetry was looked for, except any that an order of spins or orbitals brings, so the crystal may be unstable against one.", "The hull is built from a list of measured and predicted phases of these elements, in the same method. Most of those were relaxed by a learned potential and then loosely by DFT, which in a few left the potential's cell as it was.", "In our tests the cohesive energies of 22 transition metals missed by 0.4 eV per atom on average, and a compound carries its elements' errors in proportion.", "The states at the Fermi level are averaged over about 0.1 eV.", "A label such as Zn1 counts that element's sites, in the structure's order.", "The formation energy is relative to bcc Ba, fcc Ag and hcp Zn.", "Our list of phases has no other structure of this formula, so none was compared."], "values": {"formation_energy_eV_per_atom": -0.233, "energy_above_hull_meV_per_atom": 37, "cohesive_energy_eV_per_atom": 2.27, "band_gap_eV": 0.0, "states_at_fermi_level_per_eV_per_atom": 0.61, "unenhanced_sommerfeld_coefficient_mJ_per_K2_per_mol_of_atoms": 1.43, "density_g_per_cm3": 5.96, "volume_Å3_per_atom": 27.31, "magnetic_order": "none", "dimensions_of_bonding": 3, "is_polar": false, "nearest_neighbours_Å": {"Zn–Zn": 2.5, "Ag–Zn": 2.71, "Ba–Ag": 3.38}, "neighbours": {"Ba": "5 Ag at 3.38 to 3.90 Å and 8 Zn at 3.45 to 4.07 Å", "Ag": "4 Zn (2 at 2.71 and 2 at 2.73 Å), 1 Ag at 2.88 Å and 5 Ba at 3.38 to 3.90 Å", "Zn1": "2 Zn at 2.50 Å, 4 Ag at 2.73 Å and 6 Ba (2 at 3.73 and 4 at 4.07 Å)", "Zn2": "2 Zn at 2.50 and 2.51 Å, 2 Ag at 2.71 Å and 5 Ba (1 at 3.45, 2 at 3.48 and 2 at 3.57 Å)"}, "lowest_mixture_of_other_formulas": [{"formula": "BaZn5", "space_group": "Cmcm", "share_of_atoms": 0.514, "formation_energy_eV_per_atom": -0.26, "structure_is_from": "the Materials Project"}, {"formula": "BaAg2", "space_group": "P6/mmm", "share_of_atoms": 0.257, "formation_energy_eV_per_atom": -0.291, "structure_is_from": "the Materials Project"}, {"formula": "BaAg", "space_group": "Pnma", "share_of_atoms": 0.229, "formation_energy_eV_per_atom": -0.267, "structure_is_from": "the Materials Project"}], "energy_above_that_mixture_meV_per_atom": 37}, "structure": {"cell": {"a": 11.871, "b": 4.634, "c": 7.221, "beta": 105.73}, "sites": [["Ba", "4i", 0.3151, 0, 0.2777], ["Ag", "4i", 0.4194, 0, 0.8105], ["Zn", "2a", 0, 0, 0], ["Zn", "4i", 0.0418, 0, 0.358]], "relaxed_in": "r²SCAN", "before_relaxation": {"source": "a calculated one from the Alexandria database", "space_group": "C2/m", "cell": {"a": 11.962, "b": 4.7, "c": 7.243, "beta": 105.4}, "sites": [["Ba", "4i", 0.3185, 0, 0.2752], ["Ag", "4i", 0.4133, 0, 0.8097], ["Zn", "2a", 0, 0, 0], ["Zn", "4i", 0.0492, 0, 0.3641]]}}, "notes_on_the_results": {"notes": ["The BaAg₂ in the mixture lies 7 meV per atom below a measured form, which is in space group Imma (COD 2009180).", "The relaxed crystal is itself among the listed phases, one from Alexandria.", "No lower state came from starting with parallel spins. The relaxation ended with a net 0.17 μB in its cell of 7 atoms, which counts as only a trace, so the final run had no spin."]}, "run_times": {"relaxation_and_ground_state": ["The learned potential PET-MAD, first guess at the structure, which DFT may not use (7 atoms): 13 s on 4 vCPUs (AMD EPYC).", "r²SCAN single point, 4 runs (7 atoms): from 14 s (192 k-points, light settings) to 38 s (192 k-points, spin-polarised, light settings) on 4 vCPUs (AMD EPYC), summing to 95 s.", "r²SCAN single point (7 atoms, 512 k-points): 10 s on 16 vCPUs (AMD EPYC).", "r²SCAN relaxation (7 atoms, 225 k-points, spin-polarised, 6 steps): 32 s on 16 vCPUs (AMD EPYC).", "r²SCAN single point with band energies (7 atoms, 240 k-points, bands at 348 k-points): 15 s on 16 vCPUs (AMD EPYC).", "Together these used 22 vCPU-minutes."]}}